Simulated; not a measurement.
{"formula": "PtSnTe", "space_group": "Pca2_1", "property": "Seebeck coefficient against doping and temperature", "of": {"carriers": "electrons"}, "method": {"name": "Boltzmann equation at a constant relaxation time, on HSE06's bands with spin–orbit coupling, as our own script fitted them to its levels and r²SCAN's", "program": "The DFT code and BoltzTraP2 26.3.1", "known_error": "In our tests on five undoped semimetals at 300 K, it had the wrong sign in two, and missed the measured coefficients by 8 to 79 μV/K, while it gave another, Fe₂VAl, a false gap of about 1 eV. In later tests with the DFT code on ScAs and WSi₂, whose bands overlap by over 1 eV, it had the right signs, and missed their small coefficients by up to 7 μV/K. In our tests on 16 doped crystals with gaps under 1 eV in r²SCAN, it missed 66 measured coefficients by 20 μV/K in the median, and nine in ten by under 70."}, "notes": ["BoltzTraP2 interpolated the bands from 508 k-points that symmetry leaves distinct, and misses further points near the edges by about 3 meV.", "Each mass is that of one parabolic band with as many electrons and the same conductivity or Seebeck coefficient. Those are of the electrons alone, and count the undoped crystal's own among them.", "The values without an axis are for grains of all orientations side by side.", "While one sign of carrier conducts, the coefficient depends on how the relaxation time changes with energy, and not on its length. The second set of values has scattering in proportion to the density of states, which in doped crystals missed measurements by more, nearly always falling short, and sometimes had the wrong sign.", "Doping only moves the Fermi level in the static crystal's bands, which is crude at 10²¹ per cm³. Phonon drag and polarons are left out, and whether the crystal can be so doped or so heated isn't calculated."], "caution": "Some of these results are doubtful; see the notes after them.", "structure": {"cell": {"a": 6.542, "b": 6.567, "c": 6.528}, "sites": [["Pt", "4a", 0.0043, 0.2452, 0], ["Sn", "4a", 0.1286, 0.1189, 0.37], ["Te", "4a", 0.1247, 0.6287, 0.1229]], "relaxed_in": "r²SCAN", "starting_structure": "a calculated one from the Materials Cloud three-dimensional crystals database, as copied in the data set Massive Atomic Diversity"}, "values": {"net_doping_per_cm3": [1e+18, 1e+19, 1e+20, 1e+21], "seebeck_coefficient_microvolt_per_K": {"300 K": [-214, -220, -70, -31], "600 K": [87, -68, -142, -61], "900 K": [64, 23, -161, -90]}, "seebeck_coefficient_with_scattering_by_density_of_states_microvolt_per_K": {"300 K": [-238, -173, -42, -1], "600 K": [-83, -146, -84, -9], "900 K": [-85, -99, -107, -20]}, "seebeck_coefficient_by_axis_microvolt_per_K": {"a": {"300 K": [-272, -222, -66, -28], "600 K": [-1, -129, -129, -55], "900 K": [5, -32, -154, -81]}, "b": {"300 K": [-3, -212, -84, -37], "600 K": [244, 92, -169, -72], "900 K": [169, 132, -159, -102]}, "c": {"300 K": [-280, -221, -69, -28], "600 K": [24, -117, -142, -58], "900 K": [20, -21, -170, -87]}}, "conductivity_over_relaxation_time_1e18_per_ohm_m_s": {"300 K": [0.093, 0.65, 6.2, 61], "600 K": [1.1, 1.2, 6.3, 60], "900 K": [3.8, 3.8, 7.0, 58]}, "conductivity_over_relaxation_time_by_axis_1e18_per_ohm_m_s": {"a": {"300 K": [0.13, 0.94, 8.8, 61], "600 K": [1.3, 1.6, 8.5, 60], "900 K": [4.2, 4.3, 8.7, 58]}, "b": {"300 K": [0.063, 0.32, 3.3, 58], "600 K": [1.1, 0.95, 3.8, 57], "900 K": [3.8, 3.6, 5.0, 55]}, "c": {"300 K": [0.092, 0.7, 6.5, 65], "600 K": [1.0, 1.2, 6.6, 63], "900 K": [3.5, 3.6, 7.2, 61]}}, "undoped_seebeck_coefficient_microvolt_per_K": {"300 K": 143, "600 K": 106, "900 K": 69}, "undoped_seebeck_coefficient_with_scattering_by_density_of_states_microvolt_per_K": {"300 K": -15, "600 K": -73, "900 K": -84}, "undoped_seebeck_coefficient_by_axis_microvolt_per_K": {"a": {"300 K": 34, "600 K": 17, "900 K": 9}, "b": {"300 K": 353, "600 K": 256, "900 K": 173}, "c": {"300 K": 19, "600 K": 44, "900 K": 24}}, "undoped_conductivity_over_relaxation_time_1e18_per_ohm_m_s": {"300 K": 0.073, "600 K": 1.2, "900 K": 3.8}, "undoped_conductivity_over_relaxation_time_by_axis_1e18_per_ohm_m_s": {"a": {"300 K": 0.084, "600 K": 1.3, "900 K": 4.2}, "b": {"300 K": 0.078, "600 K": 1.2, "900 K": 3.9}, "c": {"300 K": 0.059, "600 K": 1.0, "900 K": 3.5}}, "undoped_carriers_of_each_sign_per_cm3": {"300 K": 4.3e+17, "600 K": 7.7e+18, "900 K": 2.9e+19}, "fermi_level_above_the_conduction_band_bottom_eV": {"300 K": [-0.05, 0.01, 0.15, 0.49], "600 K": [-0.05, -0.02, 0.13, 0.48], "900 K": [-0.03, -0.02, 0.1, 0.46]}, "conductivity_mass_in_electron_masses": {"300 K": [0.43, 0.43, 0.45, 0.46], "600 K": [0.44, 0.44, 0.45, 0.47], "900 K": [0.45, 0.45, 0.45, 0.48]}, "seebeck_mass_in_electron_masses": {"300 K": [0.53, 0.54, 0.52, 1.0], "600 K": [0.56, 0.57, 0.62, 1.0], "900 K": [0.66, 0.67, 0.72, 1.1]}, "highest_power_factor_over_relaxation_time_1e10_W_per_m_K2_s": {"300 K": 6.3, "600 K": 23, "900 K": 47}, "doping_at_that_power_factor_per_cm3": {"300 K": 4e+20, "600 K": 1e+21, "900 K": 1e+21}, "seebeck_coefficient_at_that_power_factor_microvolt_per_K": {"300 K": -50, "600 K": -61, "900 K": -90}, "with_a_coefficient_of_at_least_100_microvolt_per_K": {"highest_power_factor_over_relaxation_time_1e10_W_per_m_K2_s": {"300 K": 3.8, "600 K": 20, "900 K": 46}, "doping_at_that_power_factor_per_cm3": {"300 K": 3e+19, "600 K": 3e+20, "900 K": 8e+20}, "seebeck_coefficient_at_that_power_factor_microvolt_per_K": {"300 K": -142, "600 K": -101, "900 K": -100}}, "gap_of_these_bands_eV": 0.17}, "ground_state": {"method": "r²SCAN", "program": "dft", "energy_above_hull_meV_per_atom": 0, "magnetic_order": "none"}, "notes_on_the_results": {"notes": ["The bands are r²SCAN's, corrected by a fit to HSE06's own levels at 50 k-points. Near the edges the fit misses a point that is left out of it by about 5 meV, on average.", "The bands have a gap of 0.17 eV, against a gap of 0.05 eV in r²SCAN with spin–orbit coupling.", "Within 0.3 eV of their bottom, the conduction bands have minima at a point near k = (0, 0.07, 0) (2 valleys, in one spin–orbit branch), at Γ (one valley, in one spin–orbit branch, 0.03 eV higher), at a point near k = (0.43, 0.5, 0.42) (4 valleys, in one spin–orbit branch, 0.21 eV higher), at Γ (one valley, 0.23 eV higher) and further off at other points. Here k is in the reciprocal axes of the conventional cell. Valleys with a barrier of under 15 meV between them count as one. Where the coupling parts the spins, a valley that is named for a point may lie beside it.", "The undoped crystal's own electrons and holes change the coefficient by 10 μV/K or more up to 10¹⁸ per cm³ at 300 K, up to 10¹⁹ at 600 K and up to 10²⁰ at 900 K, and the second set's often at heavier doping and lower temperature too. Those values, of which some even have their sign reversed, hang on the gap, and on giving electrons and holes the same relaxation time.", "The undoped values hang on the gap, and the coefficient above all on the assumption that electrons and holes have the same relaxation time. At 300, 600 and 900 K the two sets disagree even in its sign, so the bands alone don't settle it.", "The highest power factor is sought among the dopings of 10¹⁷ to 10²¹ per cm³ that give the coefficient the carriers' own sign, and leave the Fermi level within 0.5 eV of the gap. At 600 and 900 K it is still rising at one of those limits. At 300, 600 and 900 K its coefficient is under 100 μV/K in size, so the carriers' own conduction of heat would leave a poor thermoelectric.", "The remaining notes are on the crystal's structure and ground state.", "Without spin–orbit coupling, a narrow gap in r²SCAN of a compound of Sb, Te, Hg or Tl can be too wide as well as too narrow."]}, "run_times": {"this_property": ["r²SCAN+SOC single point with band energies, 12 runs (12 atoms, 96 k-points): from 25 s (bands at 4 k-points) to 77 s (bands at 78 k-points) on 16 vCPUs (AMD EPYC), summing to 11 min.", "Gaussian-process model of a hybrid's correction to the bands, 4 runs: 3 to 4 s each on 4 vCPUs (AMD EPYC), summing to 14 s.", "HSE06+SOC single point with band energies, 7 runs (12 atoms, 3×3×3 k-mesh, bands at 6 k-points, light settings): 2.2 to 2.7 min each on 32 vCPUs (AMD EPYC), summing to 17 min.", "BoltzTraP2, band interpolation and Boltzmann transport (12 atoms, 18 bands, 508 irreducible k-points): 12 s on 4 vCPUs (AMD EPYC).", "BoltzTraP2, band interpolation and search for valleys (12 atoms, 18 bands, 508 irreducible k-points): 10 s on 4 vCPUs (AMD EPYC).", "Together these used 12 vCPU-hours."]}}